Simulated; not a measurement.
{"series": "the step H in the O vacancy + H on a nearby anion → the vacancy + H₂, in a cell of charge +2, at the O vacancy of amorphous InGa₃Zn₂O₈ in a stack of amorphous Al₂O₃ on amorphous InGa₃Zn₂O₈, by its depth at interface 2, amorphous InGa₃Zn₂O₈ over amorphous Al₂O₃", "what_changes": "its depth, and with it the local bonds and strain, which differ from site to site", "about": "These values are gathered from the members' own records, and the series may have further members that aren't given here. A pair of members is compared in the methods that have both. The methods disagree on it if two put it in opposite orders, each by more than any stated margin, and it's otherwise too close to tell if one is within that margin. Signs are counted likewise. A percentage is null where the mean size is within the margin. Agreement between methods doesn't show that they're right.", "quantities": [{"quantity": "the barrier from the start, in eV", "methods_and_checks": ["Plane-wave PAW DFT, with waves that fade out about a cutoff of 510 eV and end at 561, the one k-point (¼, ¼, ¼) and 0.01 eV of Gaussian smearing. A learned potential proposed each route, and r²SCAN and HSE06 each relaxed its ends and its elastic band, unless a member's note says otherwise. The other hybrids are single points on HSE06's path, and the other functionals on r²SCAN's. Each member has its own lowest route, so the partner atoms can differ, as well as what the series changes. A route has a start and an end. Each is this route's own local minimum, with the reactants or the products side by side, and their lowest form can lie well under it. Against 10 measured activation energies of H₂'s reaction with dangling bonds and of the H's loss, with zero-point terms, HSE06 was 0.35 eV off on average (16% of their size). That missed our marks, but beat predicting no change between like cases. The others' mean misses were: HISS 0.36 eV (17%), r²SCAN 0.39 eV (18%). At the Si and Ge of a channel, its barriers counted from H₂ in the gas were on average 0.33 eV too low (21%), and its energies to free an H atom 0.48 eV too high (18%). Some of the measured barriers count from H₂ dissolved in the oxide, which could move that first error by 0.1 eV (6%) either way. Those are all in Si, SiGe, SiC or SiO₂, and no other material's, passivant's or step's energy was checked."], "members": [{"member": "at a depth of 0.8 Å (O135, which was bonded to two Ga and one Al)", "note": "In r²SCAN another route's start, with the reactants placed otherwise, lies 0.47 eV under this one's, so the barrier from there is that much higher. The two paths differ in whether Ga5–H271 changes, so some of the functionals' spread may come from that.", "HSE06": 0.65, "HISS": 0.67, "r²SCAN": 0.58}, {"member": "at a depth of 1.7 Å (O109, which was bonded to two Zn and one Ga)", "note": "In HSE06 the program warned that an end may lie above its minimum, which would make the barrier from it too low. In HSE06 and r²SCAN an atom over 5 Å away moves by over 0.4 Å between the ends, so the energies may include a change in the stack itself. In r²SCAN the top is that of the reactants' approach, and O120–H272 breaks between later images, so no rates are given. In r²SCAN another route's start, with the reactants placed otherwise, lies 0.78 eV under this one's, so the barrier from there is that much higher. The two paths differ in whether Ga24–O132, Ga15–O203, Ga24–O110 and Ga34–O135 change, so some of the functionals' spread may come from that.", "HSE06": 0.1, "HISS": 0.07, "r²SCAN": 0.19}, {"member": "at a depth of 2.3 Å (O76, which was bonded to two Ga, one In and one Zn)", "note": "In HSE06 and r²SCAN the end's H₂ is stretched, so it is bound to the site and not free. In HSE06 an atom over 5 Å away moves by over 0.4 Å between the ends, so the energies may include a change in the stack itself. In HSE06 and r²SCAN the end lies under 0.03 eV below the top, and so is hardly a minimum. In HSE06 the path from the end has to climb at least 0.54 eV out of a well past the top, which is more than its barrier. So no rate is given that way. In HSE06 the path passes a well of at least 0.54 eV, so it is more than one step, and only one of its tops was climbed. In r²SCAN the path from the end has to climb at least 0.33 eV out of a well past the top, which is more than its barrier. So no rate is given that way. In r²SCAN the path passes a well of at least 0.33 eV, so it is more than one step, and only one of its tops was climbed. In r²SCAN another route's start, with the reactants placed otherwise, lies 0.59 eV under this one's, so the barrier from there is that much higher. The two paths differ in whether Zn49–O88, Al165–O222 and Al170–O222 change, so some of the functionals' spread may come from that.", "HSE06": 1.49, "HISS": 1.54, "r²SCAN": 1.47}, {"member": "at a depth of 6.7 Å (O95, which was bonded to two Ga and one In)", "note": "In r²SCAN another route's start, with the reactants placed otherwise, lies 0.07 eV under this one's, so the barrier from there is that much higher.", "HSE06": 1.26, "HISS": 1.38, "r²SCAN": 1.16}], "agreement": {"margin": 0.05, "all methods": {"on_each_member's_sign": {"agree": 4, "disagree": 0}, "on_each_pair's_order": {"agree": 6, "disagree": 0}}, "HISS against HSE06": {"on_each_member's_sign": {"agree": 4, "disagree": 0}, "on_each_pair's_order": {"agree": 6, "disagree": 0}, "mean_difference": 0.04, "mean_absolute_difference_as_percent_of_the_mean_size": 6.3, "mean_absolute_difference_in_changes_between_members_as_percent_of_their_mean_size": 10.0}, "r²SCAN against HSE06": {"on_each_member's_sign": {"agree": 4, "disagree": 0}, "on_each_pair's_order": {"agree": 6, "disagree": 0}, "mean_difference": -0.025, "mean_absolute_difference_as_percent_of_the_mean_size": 8.0, "mean_absolute_difference_in_changes_between_members_as_percent_of_their_mean_size": 13.0}}}, {"quantity": "the reverse barrier, in eV", "methods_and_checks": ["Plane-wave PAW DFT, with waves that fade out about a cutoff of 510 eV and end at 561, the one k-point (¼, ¼, ¼) and 0.01 eV of Gaussian smearing. A learned potential proposed each route, and r²SCAN and HSE06 each relaxed its ends and its elastic band, unless a member's note says otherwise. The other hybrids are single points on HSE06's path, and the other functionals on r²SCAN's. Each member has its own lowest route, so the partner atoms can differ, as well as what the series changes. A route has a start and an end. Each is this route's own local minimum, with the reactants or the products side by side, and their lowest form can lie well under it. Against 10 measured activation energies of H₂'s reaction with dangling bonds and of the H's loss, with zero-point terms, HSE06 was 0.35 eV off on average (16% of their size). That missed our marks, but beat predicting no change between like cases. The others' mean misses were: HISS 0.36 eV (17%), r²SCAN 0.39 eV (18%). At the Si and Ge of a channel, its barriers counted from H₂ in the gas were on average 0.33 eV too low (21%), and its energies to free an H atom 0.48 eV too high (18%). Some of the measured barriers count from H₂ dissolved in the oxide, which could move that first error by 0.1 eV (6%) either way. Those are all in Si, SiGe, SiC or SiO₂, and no other material's, passivant's or step's energy was checked."], "members": [{"member": "at a depth of 0.8 Å (O135, which was bonded to two Ga and one Al)", "note": "In r²SCAN another route's start, with the reactants placed otherwise, lies 0.47 eV under this one's, so the barrier from there is that much higher. The two paths differ in whether Ga5–H271 changes, so some of the functionals' spread may come from that.", "HSE06": 1.05, "HISS": 1.14, "r²SCAN": 1.0}, {"member": "at a depth of 1.7 Å (O109, which was bonded to two Zn and one Ga)", "note": "In HSE06 the program warned that an end may lie above its minimum, which would make the barrier from it too low. In HSE06 and r²SCAN an atom over 5 Å away moves by over 0.4 Å between the ends, so the energies may include a change in the stack itself. In r²SCAN the top is that of the reactants' approach, and O120–H272 breaks between later images, so no rates are given. In r²SCAN another route's start, with the reactants placed otherwise, lies 0.78 eV under this one's, so the barrier from there is that much higher. The two paths differ in whether Ga24–O132, Ga15–O203, Ga24–O110 and Ga34–O135 change, so some of the functionals' spread may come from that.", "HSE06": 0.8, "HISS": 0.98, "r²SCAN": 0.87}, {"member": "at a depth of 2.3 Å (O76, which was bonded to two Ga, one In and one Zn)", "note": "In HSE06 and r²SCAN the end's H₂ is stretched, so it is bound to the site and not free. In HSE06 an atom over 5 Å away moves by over 0.4 Å between the ends, so the energies may include a change in the stack itself. In HSE06 and r²SCAN the end lies under 0.03 eV below the top, and so is hardly a minimum. In HSE06 the path from the end has to climb at least 0.54 eV out of a well past the top, which is more than its barrier. So no rate is given that way. In HSE06 the path passes a well of at least 0.54 eV, so it is more than one step, and only one of its tops was climbed. In r²SCAN the path from the end has to climb at least 0.33 eV out of a well past the top, which is more than its barrier. So no rate is given that way. In r²SCAN the path passes a well of at least 0.33 eV, so it is more than one step, and only one of its tops was climbed. In r²SCAN another route's start, with the reactants placed otherwise, lies 0.59 eV under this one's, so the barrier from there is that much higher. The two paths differ in whether Zn49–O88, Al165–O222 and Al170–O222 change, so some of the functionals' spread may come from that.", "HSE06": 0.01, "HISS": 0.02, "r²SCAN": 0.0}, {"member": "at a depth of 6.7 Å (O95, which was bonded to two Ga and one In)", "note": "In r²SCAN another route's start, with the reactants placed otherwise, lies 0.07 eV under this one's, so the barrier from there is that much higher.", "HSE06": 0.19, "HISS": 0.29, "r²SCAN": 0.13}], "agreement": {"margin": 0.05, "all methods": {"on_each_member's_sign": {"agree": 3, "disagree": 0, "too_close_to_tell": 1}, "on_each_pair's_order": {"agree": 6, "disagree": 0}}, "HISS against HSE06": {"on_each_member's_sign": {"agree": 3, "disagree": 0, "too_close_to_tell": 1}, "on_each_pair's_order": {"agree": 6, "disagree": 0}, "mean_difference": 0.095, "mean_absolute_difference_as_percent_of_the_mean_size": 18.5, "mean_absolute_difference_in_changes_between_members_as_percent_of_their_mean_size": 13.9}, "r²SCAN against HSE06": {"on_each_member's_sign": {"agree": 3, "disagree": 0, "too_close_to_tell": 1}, "on_each_pair's_order": {"agree": 6, "disagree": 0}, "mean_difference": -0.0125, "mean_absolute_difference_as_percent_of_the_mean_size": 9.3, "mean_absolute_difference_in_changes_between_members_as_percent_of_their_mean_size": 11.5}}}, {"quantity": "the reaction energy, in eV", "methods_and_checks": ["Plane-wave PAW DFT, with waves that fade out about a cutoff of 510 eV and end at 561, the one k-point (¼, ¼, ¼) and 0.01 eV of Gaussian smearing. A learned potential proposed each route, and r²SCAN and HSE06 each relaxed its ends and its elastic band, unless a member's note says otherwise. The other hybrids are single points on HSE06's path, and the other functionals on r²SCAN's. Each member has its own lowest route, so the partner atoms can differ, as well as what the series changes. A route has a start and an end. Each is this route's own local minimum, with the reactants or the products side by side, and their lowest form can lie well under it. Against 10 measured activation energies of H₂'s reaction with dangling bonds and of the H's loss, with zero-point terms, HSE06 was 0.35 eV off on average (16% of their size). That missed our marks, but beat predicting no change between like cases. The others' mean misses were: HISS 0.36 eV (17%), r²SCAN 0.39 eV (18%). At the Si and Ge of a channel, its barriers counted from H₂ in the gas were on average 0.33 eV too low (21%), and its energies to free an H atom 0.48 eV too high (18%). Some of the measured barriers count from H₂ dissolved in the oxide, which could move that first error by 0.1 eV (6%) either way. Those are all in Si, SiGe, SiC or SiO₂, and no other material's, passivant's or step's energy was checked."], "members": [{"member": "at a depth of 0.8 Å (O135, which was bonded to two Ga and one Al)", "note": "In r²SCAN another route's start, with the reactants placed otherwise, lies 0.47 eV under this one's, so the barrier from there is that much higher. The two paths differ in whether Ga5–H271 changes, so some of the functionals' spread may come from that.", "HSE06": -0.4, "r²SCAN": -0.41}, {"member": "at a depth of 1.7 Å (O109, which was bonded to two Zn and one Ga)", "note": "In HSE06 the program warned that an end may lie above its minimum, which would make the barrier from it too low. In HSE06 and r²SCAN an atom over 5 Å away moves by over 0.4 Å between the ends, so the energies may include a change in the stack itself. In r²SCAN the top is that of the reactants' approach, and O120–H272 breaks between later images, so no rates are given. In r²SCAN another route's start, with the reactants placed otherwise, lies 0.78 eV under this one's, so the barrier from there is that much higher. The two paths differ in whether Ga24–O132, Ga15–O203, Ga24–O110 and Ga34–O135 change, so some of the functionals' spread may come from that.", "HSE06": -0.7, "HISS": -0.9, "r²SCAN": -0.68}, {"member": "at a depth of 2.3 Å (O76, which was bonded to two Ga, one In and one Zn)", "note": "In HSE06 and r²SCAN the end's H₂ is stretched, so it is bound to the site and not free. In HSE06 an atom over 5 Å away moves by over 0.4 Å between the ends, so the energies may include a change in the stack itself. In HSE06 and r²SCAN the end lies under 0.03 eV below the top, and so is hardly a minimum. In HSE06 the path from the end has to climb at least 0.54 eV out of a well past the top, which is more than its barrier. So no rate is given that way. In HSE06 the path passes a well of at least 0.54 eV, so it is more than one step, and only one of its tops was climbed. In r²SCAN the path from the end has to climb at least 0.33 eV out of a well past the top, which is more than its barrier. So no rate is given that way. In r²SCAN the path passes a well of at least 0.33 eV, so it is more than one step, and only one of its tops was climbed. In r²SCAN another route's start, with the reactants placed otherwise, lies 0.59 eV under this one's, so the barrier from there is that much higher. The two paths differ in whether Zn49–O88, Al165–O222 and Al170–O222 change, so some of the functionals' spread may come from that.", "HSE06": 1.49, "HISS": 1.51, "r²SCAN": 1.47}, {"member": "at a depth of 6.7 Å (O95, which was bonded to two Ga and one In)", "note": "In r²SCAN another route's start, with the reactants placed otherwise, lies 0.07 eV under this one's, so the barrier from there is that much higher.", "HSE06": 1.07, "HISS": 1.09, "r²SCAN": 1.04}]}]}